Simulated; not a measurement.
{"formula": "EuCuScS3", "space_group": "Cmcm", "property": "magnetic ground state among collinear orders", "method": {"name": "r²SCAN", "program": "dft", "known_error": "On compounds whose moments are Eu's in our tests, it told rightly whether a magnet has a net moment or is an antiferromagnet in 40 of 65, gave a net moment to 25 of the 51 antiferromagnets, and gave moments to all 6 that have no magnetic order. Its competing phases and elements may have used any of our builds. Put on one zero, their energies agreed within 0.13 meV per atom in nine of ten, but about one magnetic run in fifty ended in another state."}, "notes": ["The moments are spins alone, and a site's is that within a sphere whose radius is about 0.4 of its atom's shortest bond.", "r²SCAN can make the volume of a compound of divalent Eu 5% too small.", "r²SCAN puts europium's filled 4f states too high, so the real gap may be much wider than r²SCAN's."], "caution": "Some of these results are doubtful; see the notes after them.", "structure": {"cell": {"a": 3.804, "b": 12.679, "c": 9.71}, "sites": [["Eu", "4c", 0, 0.2503, 0.25], ["Cu", "4c", 0, 0.5273, 0.25], ["Sc", "4a", 0, 0, 0], ["S", "4c", 0, 0.9239, 0.25], ["S", "8f", 0, 0.3653, 0.5607]], "relaxed_in": "r²SCAN", "starting_structure": "a calculated one from the Open Quantum Materials Database"}, "values": {"magnetic_order": "antiferromagnetic", "kind_of_order_is_decided_in_this_method": false, "net_moment_μB_per_formula_unit": 0.0, "site_moments_μB": {"Eu": [6.8, -6.8]}, "list_of_orders": [{"order": "the ground state's order (spins opposed in none of the Eu–Eu pairs at 3.80 Å, all at 5.21 Å and none at 6.62 Å)", "energy_meV_per_magnetic_atom": -0.3}, {"order": "spins opposed in none of the Eu–Eu pairs at 3.80 Å, half at 5.21 Å and none at 6.62 Å", "energy_meV_per_magnetic_atom": -0.3}, {"order": "parallel spins", "energy_meV_per_magnetic_atom": 0}, {"order": "spins opposed in none of the Eu–Eu pairs at 3.80 Å, none at 5.21 Å and all at 6.62 Å", "energy_meV_per_magnetic_atom": 0.1}, {"order": "spins opposed in all of the Eu–Eu pairs at 3.80 Å, half at 5.21 Å and half at 6.62 Å", "energy_meV_per_magnetic_atom": 7.4}]}, "ground_state": {"method": "r²SCAN", "program": "dft", "energy_above_hull_meV_per_atom": 0}, "notes_on_the_results": {"notes": ["By their coarse meshes of k-points, the list's energies can be several meV off.", "The magnetic order is undecided, since the lowest states are too close to rank with confidence. One of them has a net moment of 7.0 μB per formula unit, and the values are for another. Spins are parallel out to 3.80 Å, and opposed in all of the Eu–Eu pairs at 5.21 Å and in none at 6.62 Å. The spins form alternating (001) layers, 4.9 Å apart.", "This is the lowest state found from eight collinear starts. The list's distances and energies, per Eu, are from rougher runs with fewer k-points, on the structure relaxed from parallel spins. With the full k-points, and relaxed only where that promised a gain, this state lies 0.2 meV per Eu below parallel spins. Relaxing this order promised next to no gain, so its structure is the one to which the parallel start relaxed. The list leaves out further states, from +0.5 up."]}}